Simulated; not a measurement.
{"formula": "LaHfAuAs3", "space_group": "P2_1/m", "property": "plasma frequency and Fermi velocity", "method": {"name": "r²SCAN", "program": "The DFT code and BoltzTraP2 26.3.1", "known_error": "In our tests on 28 metals, its plasma frequencies missed the measured ones by 13% in the median and were mostly too high, most of all in the magnets Fe and FeSn, at 1.7 and 2.6 times the measured."}, "notes": ["BoltzTraP2 interpolated the bands from 1530 irreducible k-points. The sums over the Fermi surface are at 300 K, without spin–orbit coupling. The plasma frequency is Drude's, unscreened. All electrons are taken to have one mean free path λ, which isn't calculated. Correlations that make electrons heavier are left out."], "structure": {"cell": {"a": 7.86, "b": 3.992, "c": 9.156, "beta": 105.99}, "sites": [["La", "2e", 0.2132, 0.25, 0.2458], ["Hf", "2e", 0.6808, 0.25, 0.1626], ["Au", "2e", 0.1185, 0.25, 0.5783], ["As", "2e", 0.0926, 0.25, 0.8621], ["As", "2e", 0.5597, 0.25, 0.8555], ["As", "2e", 0.6958, 0.25, 0.4648]], "relaxed_in": "r²SCAN", "starting_structure": "a calculated one from the Alexandria database"}, "values": {"plasma_frequency_eV": 2.64, "rms_fermi_velocity_1e5_m_per_s": 4.44, "resistivity_times_mean_free_path_1e-16_ohm_m2": 32.2, "lowest_plasma_frequency_eV": 2.08, "highest_plasma_frequency_eV": 3.43, "resistivity_times_mean_free_path_along_best_axis_1e-16_ohm_m2": 18.8, "resistivity_times_mean_free_path_along_worst_axis_1e-16_ohm_m2": 53.7}, "ground_state": {"method": "r²SCAN", "program": "dft", "energy_above_hull_meV_per_atom": 40, "magnetic_order": "none"}, "notes_on_the_results": {"notes": ["The plasma frequency is 3.43 eV along b, 2.20 at 17° from the normal to the bc plane and 2.08 at 17° from c, with a root mean square of 2.64. On their own k-mesh, these sums have 0.31 states per eV and atom at the Fermi level.", "The resistivity times λ is 18.8 × 10⁻¹⁶ Ω m² along b, 46.6 at 18° from the normal to the bc plane and 53.7 at 18° from c, with a harmonic mean of 32.2."]}, "run_times": {"this_property": ["r²SCAN single point with band energies, 7 runs (12 atoms, 168 k-points): from 14 s (bands at 215 k-points) to 56 s (bands at 544 k-points) on 16 vCPUs, summing to 4.0 min.", "BoltzTraP2, band interpolation and Boltzmann transport, 4 runs (12 atoms, 5 bands): from 3 s (80 irreducible k-points) to 11 s (1,530 irreducible k-points) on 4 vCPUs (AMD EPYC), summing to 20 s.", "Together these used 65 vCPU-minutes."]}}